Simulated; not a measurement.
{"formula": "ScMgCu2", "space_group": "Fm-3m", "property": "optical response and colour of a metal", "method": {"name": "r²SCAN", "program": "our DFT code", "known_error": "In our tests on 21 metals, its reflectance near 633 nm missed the measured one by 4 percentage points in the median, but by 19 to 28 in copper, TiN and AuAl₂, and in an earlier test by 38 in VN."}, "notes": ["The spectrum is that of independent particles, without local fields or spin–orbit coupling. The free electrons' damping isn't calculated, but taken as 0.1 eV. The transitions between bands are smeared by 0.1 eV, and their lifetimes, which would smooth peaks and dips, are left out.", "A reflectance is a flat surface's at normal incidence, and the colour is that of its mirror reflection in daylight. They and ε are means over polarisations. The film is free-standing and has that mean ε, and the sunlight is AM1.5G. The sphere is far smaller than the wavelength, and a value for a range is a mean over photon energy. The dip is the lowest clear local minimum from 390 to 750 nm, and its place is only rough.", "r²SCAN puts the filled d bands of Cu too high, so any transitions from them begin too low, in a true metal by some tenths of an eV.", "The lowest plasmon is taken as the first energy at which ε₁ rises through zero with an ε₂ under 2, or under 5 if that zero is sharp. The strongest peak of energy loss can lie far higher. Over 8 eV ε₁ often grazes zero, so the plasmon can be many eV wide, and another zero could have counted. Its energy hasn't been tested against measurement."], "structure": {"cell": {"a": 6.348}, "sites": [["Sc", "4a", 0, 0, 0], ["Mg", "4b", 0.5, 0.5, 0.5], ["Cu", "8c", 0.25, 0.25, 0.25]], "relaxed_in": "r²SCAN", "starting_structure": "a calculated one from the Open Quantum Materials Database"}, "values": {"unscreened_plasma_energy_of_free_electrons_eV": 5.81, "lowest_plasmon_eV": 12.88, "interband_onset_eV": null, "reflectance_percent": {"450 nm": 39, "550 nm": 40, "633 nm": 66, "650 nm": 70}, "permittivity_at_633_nm": {"ε1": -6.5, "ε2": 5.3}, "dip_in_reflectance": {"wavelength_nm": 520, "reflectance_percent": 37}, "interband_ε2": {"0.5 eV": 108, "0.75 eV": 40, "1 eV": 17, "1.25 eV": 10, "1.5 eV": 8.0, "2 eV": 4.8, "3 eV": 9.3, "5 eV": 8.2}, "plasmonic_quality_−ε1/ε2_at_633_nm": 1.2, "colour_CIELAB": {"L*": 73, "a*": 15, "b*": 7, "C*": 16}, "sunlight_absorbed_by_an_opaque_piece_percent": 31, "daylight_through_a_10_nm_film_percent": 53, "absorption_of_a_small_sphere_in_water_um2_per_um3": {"400 to 700 nm": 30, "700 to 1350 nm": 3.8}, "mean_interband_ε2_from_800_to_2500_nm": 29}, "ground_state": {"method": "r²SCAN", "program": "our DFT code", "energy_above_hull_meV_per_atom": 10, "magnetic_order": "none"}, "repeats": [{"of": "a metal's optical spectrum", "report": ["Where the record gives no value, any figure that this repeat has for it isn't a value either.", "Optical spectrum by independent particles, in VASP with r²SCAN, on the structure that r²SCAN relaxed in our DFT code, without local fields or spin–orbit coupling. It takes from our DFT code what the highest bands add to ε₁. The free electrons' damping isn't calculated, but taken as 0.1 eV. VASP smears the transitions by 0.12 eV, against 0.1 in our DFT code, so more of the lowest ones' absorption can show at 0.5 eV.", "The free electrons' plasma energy is 5.72 eV. The mean ε₁ first rises through zero at 2.76 eV, but with an ε₂ of 8.1 that is too damped to count as a plasmon. The lowest zero that is sharp, or has little loss, is the plasmon at 12.87 eV.", "The transitions between bands give a mean ε₂ of 102 at 0.5 eV, 17 at 1 eV, 4.8 at 2 eV, 9.2 at 3 eV and 8.3 at 5 eV. Up to 8 eV, it has peaks of 9.4 at 3.1 eV and 9.9 at 5.5 eV. It is already over 1 at 0.3 eV, the lowest energy that is looked at, so no onset is given. A clear window, in which it stays under 1 just above the plasmon, is looked for only where the plasmon lies under 5 eV.", "At 633 nm (1.96 eV) the mean ε is −6.6 + 5.3i, so that −ε₁/ε₂ is 1.3, and a flat surface reflects 66%, as a mean over polarisations.", "It reflects 39% at 450 nm, 40% at 550 nm and 70% at 650 nm, with a dip to 38% at 525 nm. In daylight that is a lightness L* of 73, with a* = 15 (red is positive and green negative) and b* = 7 (yellow is positive and blue negative), for a chroma of 16.", "An opaque piece absorbs 31% of sunlight (AM1.5G), and a free film 10 nm thick would pass 52% of daylight.", "A sphere of it in water, far smaller than the wavelength, has a cross-section for absorption, in μm² for each μm³, of 30 from 400 to 700 nm and 3.9 from 700 to 1350 nm, as means over photon energy. Between 0.5 and 5 eV its most prominent peak is at 2.10 eV, where it is 42 and ε is −3.7 + 5.3i. The sphere's plasmon needs ε₁ near −3.5 and a small ε₂.", "From 800 to 2500 nm the transitions between bands give a mean ε₂ of 28. Within that range their ε₂ is 102 at 0.5 eV, 42 at 0.75 eV, 17 at 1 eV, 10 at 1.25 eV and 7.3 at 1.5 eV.", "These values are from the mean of the spectra on several k-meshes, whose plasma energies are 5.7, 5.7 and 5.7 eV."]}], "notes_on_the_results": {"notes": ["The mean ε₁ first rises through zero at 2.39 eV, but with an ε₂ of 7.6 that is too damped to count as a plasmon. The lowest zero that is sharp, or has little loss, is the plasmon at 12.88 eV.", "Up to 8 eV, the mean ε₂ of the transitions between bands has local peaks of 9.6 at 3.1 eV and 10 at 5.5 eV. It is already over 1 at 0.3 eV, the lowest energy that is looked at, so no onset is given. A clear window, in which it stays under 1 just above the plasmon, is looked for only where the plasmon lies under 5 eV.", "Between 0.5 and 5 eV, a small sphere of it in water absorbs with its most prominent peak at 2.10 eV, where its cross-section for each volume is 42 μm² per μm³ and ε is −3.7 + 5.3i. The sphere's plasmon needs ε₁ near −3.5 and a small ε₂."]}, "run_times": {"this_property": ["Our DFT code, r²SCAN single point with independent-particle optics (4 atoms, 1,024 k-points, 25 empty bands): 99 s on 4 vCPUs (AMD EPYC)."]}}